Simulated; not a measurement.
{"series": "Ni through monolayer h-BN with no defect, under biaxial tension", "what_changes": "the strain", "about": "These values are gathered from the members' own records, and the series may have further members that aren't given here. A pair of members is compared in the methods that have both. The methods disagree on it if two put it in opposite orders, each by more than any stated margin, and it's otherwise too close to tell if one is within that margin. Signs are counted likewise. A percentage is null where the mean size is within the margin. Agreement between methods doesn't show that they're right.", "quantities": [{"quantity": "the barrier for one neutral atom to pass through, from where it lands on the upper face (0 where it falls into the opening; a low one can hide a deep trap, as it leaves out the energy to get away), in eV", "methods_and_checks": ["Plane-wave PAW DFT in our DFT code, on a neutral, free-standing sheet. r²SCAN+rVV10 (in TaS₂ and NbS₂, rev-vdW-DF2) relaxed the minima and paths, which the learned potential PET-MAD-S 1.6 proposed, and the other functionals are single points at its structures. The barriers are unchecked, as we found no measured one for a metal's passage through a known opening. Against related measurements, mostly on supported sheets or bulk crystals, r²SCAN+rVV10 missed two of our marks. Taking a top under the free atom's energy plus 0.3 eV as passable, it gave 4 of 5 reported outcomes (3 of them inferred with DFT's help), but not the only one that was blocked, Au at bilayer silica. For K on graphene it gave a binding 46% (0.46 eV) stronger, and a height just over 7% lower, than those on graphite, against marks of 25% and 7%. It met our marks on 6 bond lengths in graphene's holes (1.2% off on average; 4 are EXAFS fits of N-doped carbon powders) and on adatoms' sites and magnetism (5 of 6 right, but not Co's site). The search can miss a lower path or minimum. A second one, with other random starts and twice the effort, moved 5 of 58 random cases' barriers by over 0.1 eV: one down by 0.4 eV (53%), and four up by 8 to 14%. Another learned potential led DFT to a barrier over 0.1 eV lower in 2 of 27 (by 4 to 5%), and to such a deeper minimum in 1 of 28 (by 7% of its binding). Cells about twice as large moved 10 barriers by 0.05 eV on average (1.5% of their mean, but 45% of the smallest), and their binding energies by up to 7%, though the cases that depend most on the k-mesh weren't among them. In 4 cases VASP, on the same structures, differed by up to 0.02 eV in the barrier (at most 8%) and up to 0.13 eV in the binding energy (29% of that one)."], "members": [{"member": "0%", "r²SCAN+rVV10": 5.18, "HSE06+rVV10": 5.88, "rev-vdW-DF2": 5.16, "RPBE": 4.95}, {"member": "2%", "r²SCAN+rVV10": 4.76, "HSE06+rVV10": 5.22, "rev-vdW-DF2": 4.99, "RPBE": 5.13}, {"member": "4%", "r²SCAN+rVV10": 3.51, "HSE06+rVV10": 3.79, "rev-vdW-DF2": 3.87, "RPBE": 4.2}, {"member": "6%", "r²SCAN+rVV10": 1.92, "HSE06+rVV10": 2.11, "rev-vdW-DF2": 2.24, "RPBE": 2.57}], "agreement": {"margin": 0.1, "all methods": {"on_each_member's_sign": {"agree": 4, "disagree": 0}, "on_each_pair's_order": {"agree": 5, "disagree": 1}}, "HSE06+rVV10 against r²SCAN+rVV10": {"on_each_member's_sign": {"agree": 4, "disagree": 0}, "on_each_pair's_order": {"agree": 6, "disagree": 0}, "mean_difference": 0.408, "mean_absolute_difference_as_percent_of_the_mean_size": 10.6, "mean_absolute_difference_in_changes_between_members_as_percent_of_their_mean_size": 15.5}, "rev-vdW-DF2 against r²SCAN+rVV10": {"on_each_member's_sign": {"agree": 4, "disagree": 0}, "on_each_pair's_order": {"agree": 6, "disagree": 0}, "mean_difference": 0.223, "mean_absolute_difference_as_percent_of_the_mean_size": 6.1, "mean_absolute_difference_in_changes_between_members_as_percent_of_their_mean_size": 11.2}, "RPBE against r²SCAN+rVV10": {"on_each_member's_sign": {"agree": 4, "disagree": 0}, "on_each_pair's_order": {"agree": 5, "disagree": 1}, "mean_difference": 0.37, "mean_absolute_difference_as_percent_of_the_mean_size": 12.6, "mean_absolute_difference_in_changes_between_members_as_percent_of_their_mean_size": 27.6}}}, {"quantity": "the atom's binding energy in the deepest minimum that was found at the opening with the sheet's atoms in their places, from the free atom (positive where it binds), in eV", "methods_and_checks": ["Plane-wave PAW DFT in our DFT code, on a neutral, free-standing sheet. r²SCAN+rVV10 (in TaS₂ and NbS₂, rev-vdW-DF2) relaxed the minima and paths, which the learned potential PET-MAD-S 1.6 proposed, and the other functionals are single points at its structures. The barriers are unchecked, as we found no measured one for a metal's passage through a known opening. Against related measurements, mostly on supported sheets or bulk crystals, r²SCAN+rVV10 missed two of our marks. Taking a top under the free atom's energy plus 0.3 eV as passable, it gave 4 of 5 reported outcomes (3 of them inferred with DFT's help), but not the only one that was blocked, Au at bilayer silica. For K on graphene it gave a binding 46% (0.46 eV) stronger, and a height just over 7% lower, than those on graphite, against marks of 25% and 7%. It met our marks on 6 bond lengths in graphene's holes (1.2% off on average; 4 are EXAFS fits of N-doped carbon powders) and on adatoms' sites and magnetism (5 of 6 right, but not Co's site). The search can miss a lower path or minimum. A second one, with other random starts and twice the effort, moved 5 of 58 random cases' barriers by over 0.1 eV: one down by 0.4 eV (53%), and four up by 8 to 14%. Another learned potential led DFT to a barrier over 0.1 eV lower in 2 of 27 (by 4 to 5%), and to such a deeper minimum in 1 of 28 (by 7% of its binding). Cells about twice as large moved 10 barriers by 0.05 eV on average (1.5% of their mean, but 45% of the smallest), and their binding energies by up to 7%, though the cases that depend most on the k-mesh weren't among them. In 4 cases VASP, on the same structures, differed by up to 0.02 eV in the barrier (at most 8%) and up to 0.13 eV in the binding energy (29% of that one)."], "members": [{"member": "0%", "r²SCAN+rVV10": 0.66, "HSE06+rVV10": 0.23, "rev-vdW-DF2": 1.11, "RPBE": 0.43}, {"member": "2%", "r²SCAN+rVV10": 0.8, "HSE06+rVV10": 0.33, "rev-vdW-DF2": 1.24, "RPBE": 0.56}, {"member": "4%", "r²SCAN+rVV10": 0.96, "HSE06+rVV10": 0.45, "rev-vdW-DF2": 1.39, "RPBE": 0.72}, {"member": "6%", "r²SCAN+rVV10": 1.13, "HSE06+rVV10": 0.58, "rev-vdW-DF2": 1.54, "RPBE": 0.88}], "agreement": {"margin": 0.1, "all methods": {"on_each_member's_sign": {"agree": 4, "disagree": 0}, "on_each_pair's_order": {"agree": 5, "disagree": 0, "too_close_to_tell": 1}}, "HSE06+rVV10 against r²SCAN+rVV10": {"on_each_member's_sign": {"agree": 4, "disagree": 0}, "on_each_pair's_order": {"agree": 5, "disagree": 0, "too_close_to_tell": 1}, "mean_difference": -0.49, "mean_absolute_difference_as_percent_of_the_mean_size": 55.2, "mean_absolute_difference_in_changes_between_members_as_percent_of_their_mean_size": 25.5}, "rev-vdW-DF2 against r²SCAN+rVV10": {"on_each_member's_sign": {"agree": 4, "disagree": 0}, "on_each_pair's_order": {"agree": 6, "disagree": 0}, "mean_difference": 0.432, "mean_absolute_difference_as_percent_of_the_mean_size": 48.7, "mean_absolute_difference_in_changes_between_members_as_percent_of_their_mean_size": 8.3}, "RPBE against r²SCAN+rVV10": {"on_each_member's_sign": {"agree": 4, "disagree": 0}, "on_each_pair's_order": {"agree": 6, "disagree": 0}, "mean_difference": -0.24, "mean_absolute_difference_as_percent_of_the_mean_size": 27.0, "mean_absolute_difference_in_changes_between_members_as_percent_of_their_mean_size": 3.8}}}]}